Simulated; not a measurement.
{"formula": "C36H20N10O10Pb2", "space_group": "P-1", "property": "electric field gradients and quadrupole couplings", "method": {"name": "r²SCAN+rVV10", "program": "dft", "known_error": "In our tests on 74 crystals, 83 quadrupole couplings of various elements lay typically 10% from the measured ones, and within 25% four times in five, though small ones can be far off."}, "notes": ["The gradients are for atoms at rest. Vzz is the tensor's principal value of largest size. A coupling is the size of eQVzz/h, for the isotope's tabulated quadrupole moment Q (Stone, IAEA, INDC(NDS)-0833, 2021). A site's number counts its element's sites in the structure's order.", "Spin–orbit coupling is left out, which can move the gradients at and beside Pb. In our tests it moved some heavy elements' by next to nothing, and Bi's in Bi₂Se₃ by over half.", "We haven't compared a gradient at Pb with measurement, so the known error doesn't cover it.", "Our tests had no ²H, and no ¹⁴N in a molecule. Where water or a CH₃, NH₃ or NH₄ group turns, a measured coupling is an average, and can be far smaller.", "The remaining notes are on the crystal's structure and ground state.", "The gap in r²SCAN+rVV10 is typically 20 to 30% too narrow, by our tests."], "caution": "Some of these results are doubtful; see the notes after them.", "values": {"sites": {"Pb": {"Vzz_1e21_V_per_m2": 12.7, "asymmetry": 0.99}, "C1": {"Vzz_1e21_V_per_m2": 2.34, "asymmetry": 0.79}, "C2": {"Vzz_1e21_V_per_m2": 2.42, "asymmetry": 0.56}, "C3": {"Vzz_1e21_V_per_m2": 2.76, "asymmetry": 0.36}, "C4": {"Vzz_1e21_V_per_m2": 3.24, "asymmetry": 0.09}, "C5": {"Vzz_1e21_V_per_m2": 3.69, "asymmetry": 0.72}, "C6": {"Vzz_1e21_V_per_m2": 2.6, "asymmetry": 0.27}, "C7": {"Vzz_1e21_V_per_m2": 2.28, "asymmetry": 0.69}, "C8": {"Vzz_1e21_V_per_m2": 3.66, "asymmetry": 0.35}, "C9": {"Vzz_1e21_V_per_m2": 3.36, "asymmetry": 0.51}, "C10": {"Vzz_1e21_V_per_m2": 2.51, "asymmetry": 0.24}, "C11": {"Vzz_1e21_V_per_m2": 2.35, "asymmetry": 0.56}, "C12": {"Vzz_1e21_V_per_m2": 3.27, "asymmetry": 0.07}, "C13": {"Vzz_1e21_V_per_m2": 3.03, "asymmetry": 0.14}, "C14": {"Vzz_1e21_V_per_m2": 4.19, "asymmetry": 0.2}, "C15": {"Vzz_1e21_V_per_m2": 4.06, "asymmetry": 0.17}, "C16": {"Vzz_1e21_V_per_m2": 3.23, "asymmetry": 0.45}, "C17": {"Vzz_1e21_V_per_m2": 3.51, "asymmetry": 0.67}, "C18": {"Vzz_1e21_V_per_m2": 3.2, "asymmetry": 0.09}, "O1": {"Vzz_1e21_V_per_m2": -10.1, "asymmetry": 0.87, "isotope": "17O", "quadrupole_coupling_size_MHz": 6.26, "highest_NQR_line_MHz": 1.69}, "O2": {"Vzz_1e21_V_per_m2": -12.2, "asymmetry": 0.41, "isotope": "17O", "quadrupole_coupling_size_MHz": 7.55, "highest_NQR_line_MHz": 2.2}, "O3": {"Vzz_1e21_V_per_m2": 21.5, "asymmetry": 0.59, "isotope": "17O", "quadrupole_coupling_size_MHz": 13.3, "highest_NQR_line_MHz": 3.77}, "O4": {"Vzz_1e21_V_per_m2": -21.0, "asymmetry": 0.96, "isotope": "17O", "quadrupole_coupling_size_MHz": 13.0, "highest_NQR_line_MHz": 3.47}, "O5": {"Vzz_1e21_V_per_m2": 21.4, "asymmetry": 0.7, "isotope": "17O", "quadrupole_coupling_size_MHz": 13.2, "highest_NQR_line_MHz": 3.68}, "N1": {"Vzz_1e21_V_per_m2": -7.65, "asymmetry": 0.13, "Vzz_axis": "at 56° to its shortest bond (to C)", "isotope": "14N", "quadrupole_coupling_size_MHz": 3.78, "highest_NQR_line_MHz": 2.96}, "N2": {"Vzz_1e21_V_per_m2": -10.4, "asymmetry": 0.42, "Vzz_axis": "at 56° to its shortest bond (to C)", "isotope": "14N", "quadrupole_coupling_size_MHz": 5.15, "highest_NQR_line_MHz": 4.4}, "N3": {"Vzz_1e21_V_per_m2": -8.37, "asymmetry": 0.17, "Vzz_axis": "at 57° to its shortest bond (to C)", "isotope": "14N", "quadrupole_coupling_size_MHz": 4.14, "highest_NQR_line_MHz": 3.28}, "N4": {"Vzz_1e21_V_per_m2": -10.2, "asymmetry": 0.4, "Vzz_axis": "at 56° to its shortest bond (to C)", "isotope": "14N", "quadrupole_coupling_size_MHz": 5.06, "highest_NQR_line_MHz": 4.3}, "N5": {"Vzz_1e21_V_per_m2": 0.5, "asymmetry": 0.45, "Vzz_axis": "at 88° to its shortest bond (to O)", "isotope": "14N", "quadrupole_coupling_size_MHz": 0.246, "highest_NQR_line_MHz": 0.212}, "H1": {"Vzz_1e21_V_per_m2": 2.72, "asymmetry": 0.05, "isotope": "2H", "quadrupole_coupling_size_MHz": 0.188, "highest_NQR_line_MHz": 0.143}, "H2": {"Vzz_1e21_V_per_m2": 2.68, "asymmetry": 0.07, "isotope": "2H", "quadrupole_coupling_size_MHz": 0.185, "highest_NQR_line_MHz": 0.142}, "H3": {"Vzz_1e21_V_per_m2": 2.78, "asymmetry": 0.03, "isotope": "2H", "quadrupole_coupling_size_MHz": 0.192, "highest_NQR_line_MHz": 0.146}, "H4": {"Vzz_1e21_V_per_m2": 2.92, "asymmetry": 0.04, "isotope": "2H", "quadrupole_coupling_size_MHz": 0.202, "highest_NQR_line_MHz": 0.153}, "H5": {"Vzz_1e21_V_per_m2": 2.76, "asymmetry": 0.02, "isotope": "2H", "quadrupole_coupling_size_MHz": 0.191, "highest_NQR_line_MHz": 0.144}, "H6": {"Vzz_1e21_V_per_m2": 2.97, "asymmetry": 0.05, "isotope": "2H", "quadrupole_coupling_size_MHz": 0.205, "highest_NQR_line_MHz": 0.157}, "H7": {"Vzz_1e21_V_per_m2": 2.78, "asymmetry": 0.02, "isotope": "2H", "quadrupole_coupling_size_MHz": 0.192, "highest_NQR_line_MHz": 0.145}, "H8": {"Vzz_1e21_V_per_m2": 2.92, "asymmetry": 0.07, "isotope": "2H", "quadrupole_coupling_size_MHz": 0.202, "highest_NQR_line_MHz": 0.155}, "H9": {"Vzz_1e21_V_per_m2": 2.88, "asymmetry": 0.05, "isotope": "2H", "quadrupole_coupling_size_MHz": 0.199, "highest_NQR_line_MHz": 0.152}, "H10": {"Vzz_1e21_V_per_m2": 2.61, "asymmetry": 0.09, "isotope": "2H", "quadrupole_coupling_size_MHz": 0.18, "highest_NQR_line_MHz": 0.139}}}, "structure": {"cell": {"a": 8.071, "b": 9.256, "c": 10.881, "alpha": 98.04, "beta": 92.58, "gamma": 95.99}, "sites": [["Pb", "2i", 0.2262, 0.4214, 0.4277], ["C", "2i", 0.0095, 0.8418, 0.79], ["C", "2i", 0.0108, 0.1474, 0.8803], ["C", "2i", 0.0682, 0.8675, 0.4765], ["C", "2i", 0.0951, 0.1222, 0.5675], ["C", "2i", 0.1324, 0.6265, 0.7728], ["C", "2i", 0.1373, 0.9346, 0.1849], ["C", "2i", 0.1374, 0.0847, 0.231], ["C", "2i", 0.1399, 0.724, 0.4568], ["C", "2i", 0.144, 0.3605, 0.9848], ["C", "2i", 0.1502, 0.9199, 0.8597], ["C", "2i", 0.1522, 0.0753, 0.9031], ["C", "2i", 0.1626, -0.0097, 0.5433], ["C", "2i", 0.2719, 0.6942, 0.8472], ["C", "2i", 0.2844, 0.8699, 0.2016], ["C", "2i", 0.2837, 0.8425, 0.8885], ["C", "2i", 0.2847, 0.2884, 0.0066], ["C", "2i", 0.4106, 0.1019, 0.3077], ["C", "2i", 0.4221, 0.9545, 0.2628], ["O", "2i", 0.0367, 0.611, 0.416], ["O", "2i", 0.2906, 0.717, 0.4831], ["O", "2i", 0.3297, 0.5296, 0.2427], ["O", "2i", 0.4215, 0.3626, 0.7747], ["O", "2i", 0.4638, 0.5079, 0.6357], ["N", "2i", 0.0048, 0.6978, 0.7442], ["N", "2i", 0.0084, 0.2912, 0.9218], ["N", "2i", 0.2727, 0.1653, 0.2915], ["N", "2i", 0.29, 0.1479, 0.9668], ["N", "2i", 0.4838, 0.5553, 0.277], ["H", "2i", 0.1227, 0.5109, 0.7356], ["H", "2i", 0.1435, 0.476, 0.0212], ["H", "2i", 0.1668, 0.217, 0.6225], ["H", "2i", 0.289, 0.9796, 0.5755], ["H", "2i", 0.2876, 0.7546, 0.1676], ["H", "2i", 0.3684, 0.6282, 0.8703], ["H", "2i", 0.3921, 0.8996, 0.9438], ["H", "2i", 0.3938, 0.3491, 0.0582], ["H", "2i", 0.4629, 0.0937, 0.7246], ["H", "2i", 0.5154, 0.1714, 0.359]], "relaxed_in": "r²SCAN+rVV10", "starting_structure": "a measured one from the Crystallography Open Database"}, "ground_state": {"method": "r²SCAN+rVV10", "program": "dft", "energy_above_hull_meV_per_atom": 303, "magnetic_order": "none"}, "notes_on_the_results": {"notes": ["By Löwdin's projections, N2's p orbital along the axis of Vzz holds 1.62 electrons, and the two across it 1.12 each on average; N3's p orbital along the axis of Vzz holds 1.55 electrons, and the two across it 1.17 each on average; N4's p orbital along the axis of Vzz holds 1.62 electrons, and the two across it 1.12 each on average. These counts move charge from anions to cations, so they compare only between sites with like neighbours, and to about 0.03 electron. In our tests such counts followed large changes of a gradient, but not always those of about 10%.", "Where the asymmetry is near 1, Vzz's sign and axis say little."]}, "run_times": {"this_property": ["r²SCAN+rVV10 single point with electric field gradients (78 atoms, 60 k-points): 57 s on 16 vCPUs (AMD EPYC).", "r²SCAN+rVV10 single point (78 atoms, 60 k-points): 83 s on 16 vCPUs (AMD EPYC).", "Together these used 37 vCPU-minutes."]}}